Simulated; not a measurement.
{"formula": "ErSeI", "space_group": "Pmmn", "property": "refractive index and optical absorption", "method": {"name": "r²SCAN+rVV10 by independent particles, moved to HSE06's gap, without excitons, local fields, phonons or spin–orbit coupling", "program": "our DFT code"}, "notes": ["Local fields would lower the index and the absorption most for light polarised perpendicular to its layers. In our tests on four layered semiconductors, that index less the one within the layers was 0.2 to 0.6 too high, so a large birefringence may be half the real one, and a small one many times too small or of the wrong sign. If p, d or f levels of I form a band edge, spin–orbit coupling mixes them, which can brighten a weak or forbidden transition, though not one that parity forbids, and can shrink the spread between polarisations. The 4f electrons of Er are held in the core, so every transition from or to them is missing, and the real crystal can absorb light below these onsets.", "The onsets share the error of HSE06's gap. In our tests on six semiconductors with 4f electrons in the core, HSE06's gap was narrower than the measured one, mostly an edge of absorption, by 0.35 eV on average and by up to 0.6.", "The remaining notes are on the crystal's structure and ground state.", "Er is calculated as trivalent, with its 4f electrons held in the core, so their moment and levels are left out. Its PAW file is pslibrary's, regenerated with an added f projector that was set by agreement with VASP.", "The gap in r²SCAN+rVV10 is usually too narrow, but the 4f levels that are left out, above all Pr's and Tb's, can really lie inside a wide gap, and make the real one narrower still.", "With spin–orbit coupling a gap in r²SCAN+rVV10 is usually too narrow, so it needn't be nearer the real one than the gap without.", "The ground state's values with spin–orbit coupling are our DFT code's without it, plus the changes that VASP finds in r²SCAN, since our DFT code can't add it with our PAW files that hold 4f electrons in the core."], "caution": "Some of these results are doubtful; see the notes after them.", "structure": {"origin_choice": 2, "cell": {"a": 4.162, "b": 5.569, "c": 8.831}, "sites": [["Er", "2a", 0.25, 0.25, 0.1246], ["Se", "2b", 0.25, 0.75, 0.0919], ["I", "2b", 0.25, 0.75, 0.6314]], "relaxed_in": "r²SCAN+rVV10", "starting_structure": "a calculated one from the Materials Project"}, "values": {"refractive_index_at_long_wavelengths": 2.28, "electronic_permittivity": 5.21, "refractive_index_at_589_nm": 2.42, "refractive_index_at_589_nm_by_polarisation": {"along a": 2.46, "along b": 2.47, "along c": 2.33}, "birefringence_at_long_wavelengths": 0.099, "birefringence_at_589_nm": 0.14, "abbe_number": 12, "onset_of_direct_absorption_at_1_per_μm_eV": 3.59, "onset_above_band_gap_eV": 0.6, "onset_of_direct_absorption_at_10_per_μm_eV": 3.75, "direct_absorption_at_589_nm_per_μm": 0, "efficiency_of_an_ideal_solar_cell_0.5_μm_thick_by_direct_absorption_percent": 1.0}, "ground_state": {"method": "r²SCAN+rVV10", "program": "our DFT code", "energy_above_hull_meV_per_atom": 0, "magnetic_order_without_4f_moments": "none"}, "notes_on_the_results": {"notes": ["Every transition is moved up by 0.47 eV, which makes the least direct gap 2.99 eV, as in HSE06. That is also its band gap.", "The transition across r²SCAN+rVV10's least direct gap, at Γ, is forbidden or nearly so: its Kane energy 2|p|²/m is under 0.01 eV. The first transition at that point whose mean Kane energy is 1 eV or more lies 0.61 eV higher.", "Direct absorption that is under 1 per μm, but can still matter in a thick piece, begins at the least direct gap of 2.99 eV.", "Some polarisation reaches 1 per μm at 3.56 eV, and at 3.67 eV all of them do, a spread of 0.11 eV. By axis, it is first reached at 3.62 eV along a, 3.56 eV along b and 3.67 eV along c.", "Up to 10 eV, the mean ε₂, smoothed, has peaks of 8.9 at 4.2 eV, 6.3 at 5.6 eV and 7.3 at 7.7 eV.", "Sunlight (AM1.5G) offers 1.9 mA/cm² above the band gap of 2.99 eV, of which a film 500 nm thick on a mirror, with no reflection at its front, absorbs 0.4. With only the radiative loss of a perfect absorber with that gap, a film's efficiency would be 1.0%.", "Spin–orbit coupling, which is left out, narrows the least direct gap by an estimated 0.23 eV, and may move the onsets by as much.", "The remaining notes are on the crystal's structure and ground state.", "The ground state's band edges weren't searched for again with spin–orbit coupling, so its gap with that may be too wide."], "on_the_method": {"known_error": "We have no test with 4f electrons held in the core, and in our tests on 54 other crystals with direct gaps over 1.2 eV, it missed the refractive index measured below the gap by 3% on average."}}, "run_times": {"this_property": ["Our DFT code, HSE06 single point with band energies (6 atoms, 64 k-points, bands at 2 k-points): 59 s on 16 vCPUs (AMD EPYC).", "Our DFT code, r²SCAN+rVV10 single point with independent-particle optics, 2 runs (6 atoms, 80 k-points): 20 s (1 k-point for the optics, 25 empty bands) and 2.4 min (46 empty bands) on 4 vCPUs (AMD EPYC).", "Together these used 26 vCPU-minutes."]}}